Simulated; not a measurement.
{"step": "HCOOH* → HCOO* + H*", "covered_by": "CH2CHCH2*, 2 in the cell, or 1.8 a nm²", "face": "Ir(211)", "about": "Part of a network of reactions for the thermal atomic layer deposition of Ir on itself. The slab was cut from the crystal at rev-vdW-DF2's lattice (a = 3.859 Å), and is 8.5 Å thick, with its lowest 50% of atoms held. It has (111) terraces three atoms wide, between (100) steps. In rev-vdW-DF2's tests of this slab with Cl, CO and an adatom, a finer k-mesh than the energies' moved an energy of adsorption by up to 0.008 eV (0.4%), a wider cell (where the site was the same) by 0.009 eV (0.5%), and more held layers by 0.02 eV (1.2%), where the percentages are of those energies' mean size.", "method": "Plane-wave PAW DFT in our DFT code. rev-vdW-DF2 made the structures and vibrations, from starts that learned potentials proposed, and r²SCAN+rVV10, optB88-vdW and RPBE are single points on those structures. optB88-vdW is close kin to rev-vdW-DF2, so their agreement shows little. RPBE has no dispersion, so it binds large fragments too weakly, to the slab and to each other. A star marks what is adsorbed. Energies are electronic, with no zero-point energy unless they say so. PET-MAD ran with D3 dispersion. The slab is Ir72, with its lowest 36 atoms held, in a cell of 1.09 nm² by 25 Å, with a dipole correction. Its k-mesh is 2×2 shifted for structures and 3×3 shifted for energies, which are extrapolated from a Gaussian smearing of 0.2 eV. Each energy had a search for lower electronic states. rev-vdW-DF2's also tested for a magnet, and the other methods have spin only where it found one. In a bond or a structure the slab's atoms are marked (s) and the layer's (l), and z is from the slab's highest atom under the layer alone. Atoms count as bonded within 1.22 times the sum of their covalent radii plus 0.1 Å, and hollows of different stacking aren't told apart. Wavenumbers are with the slab held still, so by the reduced mass the stretch of a bond to one of its atoms is too low, by up to about half where that atom is much the lighter. The layer is held still too, so the stretch of a heavy atom's bond to one of its light atoms can be several times too low. The layer's copies are spectators, and whatever the equation names is added to them. Every structure has that same count, which stay whole on the slab but are arranged anew, and its energy is taken against the layer alone, as its own search arranged it, which needn't be the lowest way. What is added can squeeze the spectators into the rest of a small cell, which can cost more than on a wide face at this coverage. Only a metal atom that is added, bare or in a complex, may bond to spectators, and not if one of its ligands is their like. Any other bond to one counts as another species, and so as another step. Whether such a layer would form, or last at a process's temperature, isn't tested here. Each reactant and product is at its lowest found, in a cell of its own with the whole layer.", "the_layer_alone_in_rev-vdW-DF2": {"copies_by_their_bonds": {"C to 1 Ir (×2); C to 2 Ir": 2}}, "search": "The learned potential PET-MAD began 18 scans and 40 guesses with the bonds half made, tried tops in 112 further arrangements of the spectators, and refined the lowest. DFT tried 4 of its lowest paths, and a lower one may exist. Moves between sites, of the spectators too, are taken to be faster than the step.", "known_errors": ["Against 15 barriers of small molecules on Ru, Rh, Ir and NiAl, derived from measurements (three are those of functionals that match molecular beams, one of them RPBE), the mean absolute error was 0.41 eV (46% of the mean size) in rev-vdW-DF2, 0.50 (55%) in r²SCAN+rVV10, 0.35 (39%) in optB88-vdW and 0.16 (18%) in RPBE. On average rev-vdW-DF2 put the 7 from the gas 0.56 eV (77%) too low, the 5 splittings on the surface 0.29 eV (31%) too low and the 3 recombinations 0.28 eV (22%) too high. In rev-vdW-DF2, 29 differences between them of over 0.2 eV (0.87 on average) were 58% off, and 86% had the right sign. So rev-vdW-DF2 missed our pass mark (0.2 eV and 25%, with differences under 50% off and 85% right in sign). RPBE met it. Trends between faces are barely tested. No measured case had a halogen, a precursor or a large ligand, or was on Mo or a silicide.", "That check is of clean faces. Among spectators only two values were checked, water's binding among O on Ru and CO's barrier to burning among O on Rh (with 0.44 of a layer, against the measured 0.5), and the mean absolute error was 0.18 eV (20% of the mean size) in rev-vdW-DF2, 0.33 (37%) in r²SCAN+rVV10, 0.18 (21%) in optB88-vdW and 0.27 (30%) in RPBE. These are too few for a pass.", "A lower arrangement may exist. A fragment that is no step's reactant has seldom had such a start.", "Of 161 random states and tops on covered faces, a search twice as long from another seed found one lower by over 0.1 eV for 29 (18%), by 1.12 eV at most, and only a higher one for 25. It found one for 1 of the 2 that had none.", "In 14 random cases with no spin in the narrower cells, VASP's r²SCAN+rVV10 gave the saddles' heights over their two ends within 0.008 eV of this program's on average (1.0% of their mean size), and 0.04 eV at worst."], "outcome": "The top is a saddle that was converged on DFT's forces, with a negative curvature along its mode. DFT relaxations from its two sides gave the structures before and after it. Those could stop at 0.05 eV/Å, so either may be a shelf and no true minimum.", "top_above_the_reactants_eV": {"covered": {"rev-vdW-DF2": 0.27, "r²SCAN+rVV10": 0.32, "optB88-vdW": 0.25, "RPBE": 0.16, "range": "0.16 eV, 64% of their mean size (0.07 eV without RPBE)"}, "clean": {"rev-vdW-DF2": 0.24, "r²SCAN+rVV10": 0.28, "optB88-vdW": 0.24, "RPBE": 0.2}}, "top_above_the_free_molecule_eV": {"covered": {"rev-vdW-DF2": -0.82, "r²SCAN+rVV10": -1.0, "optB88-vdW": -0.86, "RPBE": -0.04, "range": "0.96 eV, 141% of their mean size (0.18 eV without RPBE)", "signs": "agree"}, "clean": {"rev-vdW-DF2": -0.87, "r²SCAN+rVV10": -1.07, "optB88-vdW": -0.89, "RPBE": -0.27}}, "top_above_the_products_eV": {"covered": {"rev-vdW-DF2": 1.42, "r²SCAN+rVV10": 1.59, "optB88-vdW": 1.41, "RPBE": 1.29, "range": "0.30 eV, 21% of their mean size (0.18 eV without RPBE)"}, "clean": {"rev-vdW-DF2": 1.44, "r²SCAN+rVV10": 1.64, "optB88-vdW": 1.41, "RPBE": 1.33}}, "reaction_energy_eV": {"covered": {"rev-vdW-DF2": -1.14, "r²SCAN+rVV10": -1.27, "optB88-vdW": -1.16, "RPBE": -1.13, "range": "0.14 eV, 12% of their mean size (0.13 eV without RPBE)", "signs": "agree"}, "clean": {"rev-vdW-DF2": -1.2, "r²SCAN+rVV10": -1.36, "optB88-vdW": -1.18, "RPBE": -1.13}}, "rise_of_the_top_from_the_clean_face_eV": {"rev-vdW-DF2": 0.05, "r²SCAN+rVV10": 0.07, "optB88-vdW": 0.03, "RPBE": 0.23, "range": "0.20 eV, of values near zero (0.04 eV without RPBE)", "signs": "too near zero to tell"}, "rates": {"about": "By transition-state theory, at kT/h over the highest in free energy of the top and the two sides, with no tunnelling, diffusion or count of equivalent paths. Where two fragments meet, a constant is per site, and is to be multiplied by both coverages. The adsorbate's atoms vibrate harmonically on a rigid slab, with imaginary modes and those under 50 cm⁻¹ raised to that, which understates the entropy of what is loosely bound. They leave out the layer's own vibrations and the entropy of its arrangements.", "°C": [200, 300, 400], "forward": {"rev-vdW-DF2_zero_point_change_to_the_top_eV": -0.15, "rev-vdW-DF2_prefactor_over_the_top_at_300_°C_per_s": "2.1e+13", "log10_rate_constant_per_s": {"rev-vdW-DF2": [12.0, 12.3, 12.5], "r²SCAN+rVV10": [11.5, 11.9, 12.1], "optB88-vdW": [12.2, 12.5, 12.7], "RPBE": [13.0, 13.1, 13.1], "range": [1.5, 1.2, 1.0], "range_without_RPBE": [0.7, 0.6, 0.6]}}, "backward": {"rev-vdW-DF2_zero_point_change_to_the_top_eV": -0.07, "rev-vdW-DF2_prefactor_over_the_top_at_300_°C_per_s": "2.1e+13", "log10_rate_constant_per_s": {"rev-vdW-DF2": [-1.1, 1.5, 3.3], "r²SCAN+rVV10": [-2.9, 0.0, 2.0], "optB88-vdW": [-1.0, 1.6, 3.4], "RPBE": [0.1, 2.4, 4.1], "range": [3.0, 2.4, 2.1], "range_without_RPBE": [1.9, 1.6, 1.4]}}, "from_the_gas": {"about": "Of an ideal gas that is trapped at every collision, and then either leaves or takes this step, on 15 sites a nm². It assumes a free way to where the path begins, which may be a ready hole in the layer, so the real chance may be orders of magnitude lower.", "collisions_per_site_and_s_at_10_Pa": [12000.0, 11000.0, 10000.0], "log10_chance_per_collision_if_the_way_in_is_free": {"rev-vdW-DF2": [0.0, 0.0, 0.0], "r²SCAN+rVV10": [0.0, 0.0, 0.0], "optB88-vdW": [0.0, 0.0, 0.0], "RPBE": [-2.4, -2.6, -2.7], "range": [2.4, 2.6, 2.7], "range_without_RPBE": [0.0, 0.0, 0.0]}}}, "in_rev-vdW-DF2": {"apart": {"HCOOH*": "O to 1 Ir; C to 1 Ir", "H*": "H to 2 Ir", "HCOO*": "O to 1 Ir (×2)"}, "along_the_path": {"before": {"eV_against_the_top_on_the_structures_mesh": -0.07, "parting_O4–H5_Å": 1.05, "bonded": "O to 1 Ir"}, "top": {"eV_against_the_top_on_the_structures_mesh": 0.0, "parting_O4–H5_Å": 1.32, "bonded": "O to 1 Ir; H to 1 Ir"}, "after": {"eV_against_the_top_on_the_structures_mesh": -0.03, "parting_O4–H5_Å": 1.75, "bonded": "O to 1 Ir; H to 1 Ir"}}, "at_the_top": {"bonds_to_the_slab_Å": {"O1–Ir(s)": [2.09], "H5–Ir(s)": [1.76]}, "own_bonds_Å": {"O1–C2": 1.27, "C2–H3": 1.11, "C2–O4": 1.26}, "bader_charge_e": -0.24, "bader_charges_e": {"O1": -1.1, "C2": 1.58, "H3": 0.07, "O4": -1.07, "H5": 0.28}, "work_function_eV": {"the_layer_alone": 4.35, "with_it": 4.36}, "wavenumbers_cm-1": "532i 51 82 123 271 297 430 719 736 961 982 1293 1338 1592 2922", "to_the_nearest_spectators_Å": ["O1–H(l) 2.20", "O4–H(l) 2.74"], "structure_Å": "O1 0.00 0.00 1.96; C2 -0.27 1.03 2.66; H3 0.25 1.08 3.64; O4 -1.05 1.99 2.39; H5 -1.69 1.75 1.26; Ir(s) -0.50 -0.53 0.01; Ir(s) -2.63 1.11 -0.09; H(l) 0.64 -2.03 2.55; H(l) -3.67 2.78 2.50"}}, "doubts": ["The barrier to getting through the layer from the gas has no estimate here, and may be what limits this step.", "Some of these results are doubtful; see the notes after them."], "notes_on_the_results": {"doubts": ["In rev-vdW-DF2 the minimum just after the top is shallow, and lies about 1.38 eV above the products' own states. The way on from there wasn't followed, so the barrier may be too low."]}, "run_times": ["a search for a fragment's layers with the learned potential PET-MAD (136 atoms): 4,141 s on 16 vCPUs (AMD EPYC).", "anneals by molecular dynamics, and relaxations with a learned potential, and not DFT (88 atoms): 62 s on one shared H100.", "relaxations with a learned potential, and not DFT (88 atoms): 2 s on one shared H100.", "rev-vdW-DF2 relaxation of a slab in our DFT code, 4 runs (88 atoms): 135 to 250 s each on 16 vCPUs (AMD EPYC).", "rev-vdW-DF2 single point on a slab in our DFT code, with a search for lower electronic states, 4 runs (88 to 93 atoms): 65 to 674 s each on 16 vCPUs (AMD EPYC, Intel Xeon).", "a search for a fragment's poses with the learned potential PET-MAD (77 atoms): 428 s on 16 vCPUs (AMD EPYC).", "a search for a step's saddles with the learned potential PET-MAD, 2 runs (77 to 93 atoms): 1,632 to 1,669 s each on 16 vCPUs (AMD EPYC).", "a search for a fragment's poses among spectators with the learned potential PET-MAD (93 atoms): 823 s on 16 vCPUs (Intel Xeon).", "rev-vdW-DF2 search for a saddle and its ends in our DFT code, with the learned potential PET-MAD choosing the steps (93 atoms): 1,771 s on 16 vCPUs (Intel Xeon).", "r²SCAN+rVV10 single point on a slab in our DFT code, with a search for lower electronic states, 2 runs (88 to 93 atoms): 209 to 243 s each on 16 vCPUs (AMD EPYC).", "optB88-vdW single point on a slab in our DFT code, with a search for lower electronic states, 2 runs (88 to 93 atoms): 61 to 123 s each on 16 vCPUs (AMD EPYC, Intel Xeon).", "RPBE single point on a slab in our DFT code, with a search for lower electronic states, 2 runs (88 to 93 atoms): 40 to 57 s each on 16 vCPUs (AMD EPYC).", "rev-vdW-DF2 force constants of an adsorbate by finite differences in our DFT code (93 atoms): 1,091 s on 16 vCPUs (Intel Xeon)."]}